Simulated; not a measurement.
{"series": "Rh adatoms at a B step (with a triangular microfacet) of Rh(111), with a solute in its edge", "what_changes": "the solute", "about": "These values are gathered from the members' own records, and the series may have further members that aren't given here. A pair of members is compared in the methods that have both. The methods disagree on it if two put it in opposite orders, each by more than any stated margin, and it's otherwise too close to tell if one is within that margin. Signs are counted likewise. A percentage is null where the mean size is within the margin. Agreement between methods doesn't show that they're right.", "quantities": [{"quantity": "barrier for hopping along the step's foot, in eV", "methods_and_checks": ["Plane-wave PAW in the DFT code. Sites and paths were searched on a learned potential that was corrected to each member's first method, and were converged in every semilocal one, while any hybrid's values are single points. The steps lie only four to six rows apart, and wider terraces weren't tried. That, the slab's thinness and its k-mesh can each move a small value by a large part of itself. A barrier for hopping is the highest saddle on the lowest route that was found from the adatom's lowest site to a copy of it, less that site's energy. Against 5 measured barriers along steps, r²SCAN+rVV10's median error is 35% (0.27 eV), and against 10 measured Ehrlich–Schwoebel barriers it is 0.15 eV (120% of their mean size), with 0.68 eV the worst. PBEsol's are 39% and 136%, and RPBE's 30% and 98%. Always guessing the median measured value would err by 18% and 0.05 eV (44%), so both miss our marks. It was noticed afterwards that one measured descent probably counts from a trap at the step's brink. Counted so, r²SCAN+rVV10's median error falls to 0.10 eV (85%), which still misses. Real steps have kinks, at which descent can be easier."], "members": [{"member": "none", "note": "Its own record lists a doubt.", "PBEsol": 0.649, "r²SCAN+rVV10": 0.599, "RPBE": 0.548}, {"member": "Mg", "note": "Its own record lists a doubt, and the adatom is only metastable on the surface.", "PBEsol": 0.711, "r²SCAN+rVV10": 0.691, "RPBE": 0.716}, {"member": "Al", "note": "Its own record lists a doubt, and the adatom is only metastable on the surface.", "PBEsol": 0.644, "r²SCAN+rVV10": 0.621, "RPBE": 0.611}, {"member": "Si", "note": "Its own record lists a doubt.", "PBEsol": 1.041, "r²SCAN+rVV10": 1.022, "RPBE": 1.002}, {"member": "Ti", "note": "Its own record lists a doubt, and the adatom is only metastable on the surface.", "PBEsol": 0.593, "r²SCAN+rVV10": 0.577, "RPBE": 0.555}, {"member": "Mn", "note": "Its own record lists a doubt, and the adatom is only metastable on the surface.", "PBEsol": 0.518, "r²SCAN+rVV10": 0.611, "RPBE": 0.479}, {"member": "Co", "PBEsol": 0.625, "r²SCAN+rVV10": 0.607, "RPBE": 0.549}, {"member": "Ni", "note": "Its own record lists a doubt.", "PBEsol": 0.569, "r²SCAN+rVV10": 0.562, "RPBE": 0.483}, {"member": "Cu", "note": "Its own record lists a doubt, and the adatom is only metastable on the surface.", "PBEsol": 0.628, "r²SCAN+rVV10": 0.532, "RPBE": 0.558}, {"member": "Zn", "note": "Its own record lists a doubt, and the adatom is only metastable on the surface.", "PBEsol": 0.615, "r²SCAN+rVV10": 0.544, "RPBE": 0.538}, {"member": "Ge", "note": "Its own record lists a doubt, and the adatom is only metastable on the surface.", "PBEsol": 0.76, "r²SCAN+rVV10": 0.735, "RPBE": 0.692}, {"member": "Ru", "note": "Its own record lists a doubt.", "PBEsol": 0.802, "r²SCAN+rVV10": 0.703, "RPBE": 0.706}, {"member": "Ag", "note": "Its own record lists a doubt, and the adatom is only metastable on the surface.", "PBEsol": 0.701, "r²SCAN+rVV10": 0.666, "RPBE": 0.516}, {"member": "In", "note": "Its own record lists a doubt, and the adatom is only metastable on the surface.", "PBEsol": 0.722, "r²SCAN+rVV10": 0.705, "RPBE": 0.624}, {"member": "Sn", "note": "Its own record lists a doubt, and the adatom is only metastable on the surface.", "PBEsol": 0.676, "r²SCAN+rVV10": 0.651, "RPBE": 0.573}, {"member": "Sb", "note": "Its own record lists a doubt, and the adatom is only metastable on the surface.", "PBEsol": 0.666, "r²SCAN+rVV10": 0.631, "RPBE": 0.576}, {"member": "Ta", "note": "Its own record lists a doubt.", "PBEsol": 0.82, "r²SCAN+rVV10": 0.809, "RPBE": 0.784}, {"member": "W", "note": "Its own record lists a doubt.", "PBEsol": 1.08, "r²SCAN+rVV10": 1.071, "RPBE": 1.044}], "agreement": {"margin": 0.02, "all methods": {"on_each_member's_sign": {"agree": 18, "disagree": 0}, "on_each_pair's_order": {"agree": 106, "disagree": 19, "too_close_to_tell": 28}}, "r²SCAN+rVV10 against PBEsol": {"on_each_member's_sign": {"agree": 18, "disagree": 0}, "on_each_pair's_order": {"agree": 123, "disagree": 8, "too_close_to_tell": 22}, "mean_difference": -0.0268, "mean_absolute_difference_as_percent_of_the_mean_size": 5.2, "mean_absolute_difference_in_changes_between_members_as_percent_of_their_mean_size": 25.8}, "RPBE against PBEsol": {"on_each_member's_sign": {"agree": 18, "disagree": 0}, "on_each_pair's_order": {"agree": 117, "disagree": 11, "too_close_to_tell": 25}, "mean_difference": -0.0703, "mean_absolute_difference_as_percent_of_the_mean_size": 10.0, "mean_absolute_difference_in_changes_between_members_as_percent_of_their_mean_size": 29.0}}}, {"quantity": "Ehrlich–Schwoebel barrier, by a hop, in eV", "methods_and_checks": ["Plane-wave PAW in the DFT code. Sites and paths were searched on a learned potential that was corrected to each member's first method, and were converged in every semilocal one, while any hybrid's values are single points. The steps lie only four to six rows apart, and wider terraces weren't tried. That, the slab's thinness and its k-mesh can each move a small value by a large part of itself. An Ehrlich–Schwoebel barrier is the descent's saddle less that of the terrace's hop. Against 5 measured barriers along steps, r²SCAN+rVV10's median error is 35% (0.27 eV), and against 10 measured Ehrlich–Schwoebel barriers it is 0.15 eV (120% of their mean size), with 0.68 eV the worst. PBEsol's are 39% and 136%, and RPBE's 30% and 98%. Always guessing the median measured value would err by 18% and 0.05 eV (44%), so both miss our marks. It was noticed afterwards that one measured descent probably counts from a trap at the step's brink. Counted so, r²SCAN+rVV10's median error falls to 0.10 eV (85%), which still misses. Real steps have kinks, at which descent can be easier."], "members": [{"member": "none", "note": "Its own record lists a doubt.", "PBEsol": 0.411, "r²SCAN+rVV10": 0.462, "RPBE": 0.323}, {"member": "Mg", "note": "Its own record lists a doubt, and the adatom is only metastable on the surface.", "PBEsol": 0.985, "r²SCAN+rVV10": 0.885, "RPBE": 0.677}, {"member": "Al", "note": "Its own record lists a doubt, and the adatom is only metastable on the surface.", "PBEsol": 0.366, "r²SCAN+rVV10": 0.406, "RPBE": 0.156}, {"member": "Si", "note": "Its own record lists a doubt.", "PBEsol": -0.39, "r²SCAN+rVV10": -0.372, "RPBE": -0.498}, {"member": "Ti", "note": "Its own record lists a doubt, and the adatom is only metastable on the surface.", "PBEsol": 0.073, "r²SCAN+rVV10": 0.096, "RPBE": -0.09}, {"member": "Mn", "note": "Its own record lists a doubt, and the adatom is only metastable on the surface.", "PBEsol": 0.332, "r²SCAN+rVV10": 0.761, "RPBE": 0.447}, {"member": "Co", "PBEsol": 0.193, "r²SCAN+rVV10": 0.377, "RPBE": 0.164}, {"member": "Ni", "note": "Its own record lists a doubt.", "PBEsol": 0.422, "r²SCAN+rVV10": 0.475, "RPBE": 0.366}, {"member": "Cu", "note": "Its own record lists a doubt, and the adatom is only metastable on the surface.", "PBEsol": 0.762, "r²SCAN+rVV10": 0.777, "RPBE": 0.667}, {"member": "Zn", "note": "Its own record lists a doubt, and the adatom is only metastable on the surface.", "PBEsol": 0.784, "r²SCAN+rVV10": 0.763, "RPBE": 0.616}, {"member": "Ge", "note": "Its own record lists a doubt, and the adatom is only metastable on the surface.", "PBEsol": 0.211, "r²SCAN+rVV10": 0.246, "RPBE": 0.086}, {"member": "Ru", "note": "Its own record lists a doubt.", "PBEsol": -0.095, "r²SCAN+rVV10": 0.058, "RPBE": -0.175}, {"member": "Ag", "note": "Its own record lists a doubt, and the adatom is only metastable on the surface.", "PBEsol": 1.138, "r²SCAN+rVV10": 1.019, "RPBE": 0.915}, {"member": "In", "note": "Its own record lists a doubt, and the adatom is only metastable on the surface.", "PBEsol": 0.861, "r²SCAN+rVV10": 0.819, "RPBE": 0.636}, {"member": "Sn", "note": "Its own record lists a doubt, and the adatom is only metastable on the surface.", "PBEsol": 0.761, "r²SCAN+rVV10": 0.793, "RPBE": 0.567}, {"member": "Sb", "note": "Its own record lists a doubt, and the adatom is only metastable on the surface.", "PBEsol": 0.761, "r²SCAN+rVV10": 0.818, "RPBE": 0.577}, {"member": "Ta", "note": "Its own record lists a doubt.", "PBEsol": -0.177, "r²SCAN+rVV10": -0.159, "RPBE": -0.34}, {"member": "W", "note": "Its own record lists a doubt.", "PBEsol": -0.59, "r²SCAN+rVV10": -0.576, "RPBE": -0.723}], "agreement": {"margin": 0.02, "all methods": {"on_each_member's_sign": {"agree": 16, "disagree": 2}, "on_each_pair's_order": {"agree": 135, "disagree": 8, "too_close_to_tell": 10}}, "r²SCAN+rVV10 against PBEsol": {"on_each_member's_sign": {"agree": 17, "disagree": 1}, "on_each_pair's_order": {"agree": 139, "disagree": 5, "too_close_to_tell": 9}, "mean_difference": 0.0467, "mean_absolute_difference_as_percent_of_the_mean_size": 15.1, "mean_absolute_difference_in_changes_between_members_as_percent_of_their_mean_size": 20.5}, "RPBE against PBEsol": {"on_each_member's_sign": {"agree": 17, "disagree": 1}, "on_each_pair's_order": {"agree": 140, "disagree": 5, "too_close_to_tell": 8}, "mean_difference": -0.135, "mean_absolute_difference_as_percent_of_the_mean_size": 28.6, "mean_absolute_difference_in_changes_between_members_as_percent_of_their_mean_size": 18.2}}}, {"quantity": "Ehrlich–Schwoebel barrier, by exchange, in eV", "methods_and_checks": ["Plane-wave PAW in the DFT code. Sites and paths were searched on a learned potential that was corrected to each member's first method, and were converged in every semilocal one, while any hybrid's values are single points. The steps lie only four to six rows apart, and wider terraces weren't tried. That, the slab's thinness and its k-mesh can each move a small value by a large part of itself. An Ehrlich–Schwoebel barrier is the descent's saddle less that of the terrace's hop. Against 5 measured barriers along steps, r²SCAN+rVV10's median error is 35% (0.27 eV), and against 10 measured Ehrlich–Schwoebel barriers it is 0.15 eV (120% of their mean size), with 0.68 eV the worst. PBEsol's are 39% and 136%, and RPBE's 30% and 98%. Always guessing the median measured value would err by 18% and 0.05 eV (44%), so both miss our marks. It was noticed afterwards that one measured descent probably counts from a trap at the step's brink. Counted so, r²SCAN+rVV10's median error falls to 0.10 eV (85%), which still misses. Real steps have kinks, at which descent can be easier."], "members": [{"member": "none", "note": "Its own record lists a doubt.", "PBEsol": 0.116, "r²SCAN+rVV10": 0.127, "RPBE": 0.148}, {"member": "Mg", "note": "Its own record lists a doubt, and the adatom is only metastable on the surface.", "PBEsol": 0.012, "r²SCAN+rVV10": 0.07, "RPBE": -0.046}, {"member": "Al", "note": "Its own record lists a doubt, and the adatom is only metastable on the surface.", "PBEsol": -0.386, "r²SCAN+rVV10": -0.286, "RPBE": -0.273}, {"member": "Si", "note": "Its own record lists a doubt.", "PBEsol": -0.543, "r²SCAN+rVV10": -0.454, "RPBE": -0.423}, {"member": "Ti", "note": "Its own record lists a doubt, and the adatom is only metastable on the surface.", "PBEsol": -0.709, "r²SCAN+rVV10": -0.612, "RPBE": -0.601}, {"member": "Mn", "note": "Its own record lists a doubt, and the adatom is only metastable on the surface.", "PBEsol": -0.36, "r²SCAN+rVV10": -0.209, "RPBE": -0.276}, {"member": "Co", "PBEsol": -0.159, "r²SCAN+rVV10": -0.269, "RPBE": -0.141}, {"member": "Ni", "note": "Its own record lists a doubt.", "PBEsol": -0.023, "r²SCAN+rVV10": -0.136, "RPBE": -0.021}, {"member": "Zn", "note": "Its own record lists a doubt, and the adatom is only metastable on the surface.", "PBEsol": 0.132, "r²SCAN+rVV10": 0.112, "RPBE": 0.088}, {"member": "Ge", "note": "Its own record lists a doubt, and the adatom is only metastable on the surface.", "PBEsol": -0.356, "r²SCAN+rVV10": -0.24, "RPBE": -0.276}, {"member": "Ru", "note": "Its own record lists a doubt.", "PBEsol": -0.002, "r²SCAN+rVV10": -0.091, "RPBE": 0.009}, {"member": "Ag", "note": "Its own record lists a doubt, and the adatom is only metastable on the surface.", "PBEsol": 0.054, "r²SCAN+rVV10": -0.055, "RPBE": 0.066}, {"member": "In", "note": "Its own record lists a doubt, and the adatom is only metastable on the surface.", "PBEsol": 0.058, "r²SCAN+rVV10": 0.119, "RPBE": 0.038}, {"member": "Sn", "note": "Its own record lists a doubt, and the adatom is only metastable on the surface.", "PBEsol": 0.066, "r²SCAN+rVV10": 0.159, "RPBE": 0.045}, {"member": "Sb", "note": "Its own record lists a doubt, and the adatom is only metastable on the surface.", "PBEsol": 0.327, "r²SCAN+rVV10": 0.42, "RPBE": 0.299}, {"member": "Ta", "note": "Its own record lists a doubt.", "PBEsol": -0.529, "r²SCAN+rVV10": -0.443, "RPBE": -0.419}, {"member": "W", "note": "Its own record lists a doubt.", "PBEsol": -0.433, "r²SCAN+rVV10": -0.362, "RPBE": -0.34}], "agreement": {"margin": 0.02, "all methods": {"on_each_member's_sign": {"agree": 14, "disagree": 2, "too_close_to_tell": 1}, "on_each_pair's_order": {"agree": 118, "disagree": 9, "too_close_to_tell": 9}}, "r²SCAN+rVV10 against PBEsol": {"on_each_member's_sign": {"agree": 14, "disagree": 1, "too_close_to_tell": 2}, "on_each_pair's_order": {"agree": 121, "disagree": 5, "too_close_to_tell": 10}, "mean_difference": 0.0344, "mean_absolute_difference_as_percent_of_the_mean_size": 34.4, "mean_absolute_difference_in_changes_between_members_as_percent_of_their_mean_size": 28.6}, "RPBE against PBEsol": {"on_each_member's_sign": {"agree": 15, "disagree": 0, "too_close_to_tell": 2}, "on_each_pair's_order": {"agree": 126, "disagree": 1, "too_close_to_tell": 9}, "mean_difference": 0.036, "mean_absolute_difference_as_percent_of_the_mean_size": 22.4, "mean_absolute_difference_in_changes_between_members_as_percent_of_their_mean_size": 20.8}}}, {"quantity": "energy at the step's foot, from the terrace, in eV", "methods_and_checks": ["Plane-wave PAW in the DFT code. Sites and paths were searched on a learned potential that was corrected to each member's first method, and were converged in every semilocal one, while any hybrid's values are single points. The steps lie only four to six rows apart, and wider terraces weren't tried. That, the slab's thinness and its k-mesh can each move a small value by a large part of itself. It is negative where the step's foot binds the adatom more strongly than the terrace does. It wasn't checked against measurements."], "members": [{"member": "none", "note": "Its own record lists a doubt.", "PBEsol": -1.088, "r²SCAN+rVV10": -0.982, "RPBE": -0.818}, {"member": "Mg", "note": "Its own record lists a doubt, and the adatom is only metastable on the surface.", "PBEsol": -0.895, "r²SCAN+rVV10": -0.812, "RPBE": -0.702}, {"member": "Al", "note": "Its own record lists a doubt, and the adatom is only metastable on the surface.", "PBEsol": -1.032, "r²SCAN+rVV10": -0.914, "RPBE": -0.834}, {"member": "Si", "note": "Its own record lists a doubt.", "PBEsol": -1.24, "r²SCAN+rVV10": -1.144, "RPBE": -1.04}, {"member": "Ti", "note": "Its own record lists a doubt, and the adatom is only metastable on the surface.", "PBEsol": -1.108, "r²SCAN+rVV10": -1.033, "RPBE": -0.904}, {"member": "Mn", "note": "Its own record lists a doubt, and the adatom is only metastable on the surface.", "PBEsol": -0.997, "r²SCAN+rVV10": -0.862, "RPBE": -0.755}, {"member": "Co", "PBEsol": -0.998, "r²SCAN+rVV10": -0.889, "RPBE": -0.758}, {"member": "Ni", "note": "Its own record lists a doubt.", "PBEsol": -0.97, "r²SCAN+rVV10": -0.874, "RPBE": -0.731}, {"member": "Cu", "note": "Its own record lists a doubt, and the adatom is only metastable on the surface.", "PBEsol": -0.947, "r²SCAN+rVV10": -0.856, "RPBE": -0.718}, {"member": "Zn", "note": "Its own record lists a doubt, and the adatom is only metastable on the surface.", "PBEsol": -0.919, "r²SCAN+rVV10": -0.838, "RPBE": -0.692}, {"member": "Ge", "note": "Its own record lists a doubt, and the adatom is only metastable on the surface.", "PBEsol": -0.986, "r²SCAN+rVV10": -0.881, "RPBE": -0.773}, {"member": "Ru", "note": "Its own record lists a doubt.", "PBEsol": -1.161, "r²SCAN+rVV10": -1.03, "RPBE": -0.899}, {"member": "Ag", "note": "Its own record lists a doubt, and the adatom is only metastable on the surface.", "PBEsol": -0.922, "r²SCAN+rVV10": -0.832, "RPBE": -0.671}, {"member": "In", "note": "Its own record lists a doubt, and the adatom is only metastable on the surface.", "PBEsol": -0.976, "r²SCAN+rVV10": -0.877, "RPBE": -0.739}, {"member": "Sn", "note": "Its own record lists a doubt, and the adatom is only metastable on the surface.", "PBEsol": -0.988, "r²SCAN+rVV10": -0.879, "RPBE": -0.75}, {"member": "Sb", "note": "Its own record lists a doubt, and the adatom is only metastable on the surface.", "PBEsol": -0.91, "r²SCAN+rVV10": -0.798, "RPBE": -0.662}, {"member": "Ta", "note": "Its own record lists a doubt.", "PBEsol": -1.3, "r²SCAN+rVV10": -1.236, "RPBE": -1.076}, {"member": "W", "note": "Its own record lists a doubt.", "PBEsol": -1.376, "r²SCAN+rVV10": -1.327, "RPBE": -1.157}], "agreement": {"margin": 0.02, "all methods": {"on_each_member's_sign": {"agree": 18, "disagree": 0}, "on_each_pair's_order": {"agree": 125, "disagree": 1, "too_close_to_tell": 27}}, "r²SCAN+rVV10 against PBEsol": {"on_each_member's_sign": {"agree": 18, "disagree": 0}, "on_each_pair's_order": {"agree": 128, "disagree": 0, "too_close_to_tell": 25}, "mean_difference": 0.0972, "mean_absolute_difference_as_percent_of_the_mean_size": 9.3, "mean_absolute_difference_in_changes_between_members_as_percent_of_their_mean_size": 16.4}, "RPBE against PBEsol": {"on_each_member's_sign": {"agree": 18, "disagree": 0}, "on_each_pair's_order": {"agree": 129, "disagree": 1, "too_close_to_tell": 23}, "mean_difference": 0.23, "mean_absolute_difference_as_percent_of_the_mean_size": 22.0, "mean_absolute_difference_in_changes_between_members_as_percent_of_their_mean_size": 16.8}}}, {"quantity": "adsorption energy at the step's foot, in eV", "methods_and_checks": ["Plane-wave PAW in the DFT code. Sites and paths were searched on a learned potential that was corrected to each member's first method, and were converged in every semilocal one, while any hybrid's values are single points. The steps lie only four to six rows apart, and wider terraces weren't tried. That, the slab's thinness and its k-mesh can each move a small value by a large part of itself. An adsorption energy is from the clean slab and the free atom, and is negative where the atom binds. Against 26 measured adsorption energies of metal atoms, nearly all on metals, r²SCAN+rVV10's median error is 26% (0.53 eV; always guessing the measured median gives 15%), and it binds too strongly in 21. That misses our mark of 10%."], "members": [{"member": "none", "note": "Its own record lists a doubt.", "PBEsol": -6.023, "r²SCAN+rVV10": -5.197, "RPBE": -4.452}, {"member": "Mg", "note": "Its own record lists a doubt, and the adatom is only metastable on the surface.", "PBEsol": -5.881, "r²SCAN+rVV10": -5.023, "RPBE": -4.387}, {"member": "Al", "note": "Its own record lists a doubt, and the adatom is only metastable on the surface.", "PBEsol": -5.962, "r²SCAN+rVV10": -5.103, "RPBE": -4.465}, {"member": "Si", "note": "Its own record lists a doubt.", "PBEsol": -6.184, "r²SCAN+rVV10": -5.347, "RPBE": -4.717}, {"member": "Ti", "note": "Its own record lists a doubt, and the adatom is only metastable on the surface.", "PBEsol": -6.131, "r²SCAN+rVV10": -5.297, "RPBE": -4.621}, {"member": "Mn", "note": "Its own record lists a doubt, and the adatom is only metastable on the surface.", "PBEsol": -5.958, "r²SCAN+rVV10": -5.062, "RPBE": -4.422}, {"member": "Co", "PBEsol": -5.971, "r²SCAN+rVV10": -5.161, "RPBE": -4.446}, {"member": "Ni", "note": "Its own record lists a doubt.", "PBEsol": -5.914, "r²SCAN+rVV10": -5.119, "RPBE": -4.379}, {"member": "Cu", "note": "Its own record lists a doubt, and the adatom is only metastable on the surface.", "PBEsol": -5.883, "r²SCAN+rVV10": -5.06, "RPBE": -4.349}, {"member": "Zn", "note": "Its own record lists a doubt, and the adatom is only metastable on the surface.", "PBEsol": -5.859, "r²SCAN+rVV10": -5.024, "RPBE": -4.33}, {"member": "Ge", "note": "Its own record lists a doubt, and the adatom is only metastable on the surface.", "PBEsol": -5.891, "r²SCAN+rVV10": -5.042, "RPBE": -4.386}, {"member": "Ru", "note": "Its own record lists a doubt.", "PBEsol": -6.175, "r²SCAN+rVV10": -5.267, "RPBE": -4.606}, {"member": "Ag", "note": "Its own record lists a doubt, and the adatom is only metastable on the surface.", "PBEsol": -5.857, "r²SCAN+rVV10": -5.022, "RPBE": -4.304}, {"member": "In", "note": "Its own record lists a doubt, and the adatom is only metastable on the surface.", "PBEsol": -5.893, "r²SCAN+rVV10": -5.035, "RPBE": -4.359}, {"member": "Sn", "note": "Its own record lists a doubt, and the adatom is only metastable on the surface.", "PBEsol": -5.881, "r²SCAN+rVV10": -5.028, "RPBE": -4.353}, {"member": "Sb", "note": "Its own record lists a doubt, and the adatom is only metastable on the surface.", "PBEsol": -5.776, "r²SCAN+rVV10": -4.924, "RPBE": -4.246}, {"member": "Ta", "note": "Its own record lists a doubt.", "PBEsol": -6.331, "r²SCAN+rVV10": -5.505, "RPBE": -4.806}, {"member": "W", "note": "Its own record lists a doubt.", "PBEsol": -6.472, "r²SCAN+rVV10": -5.649, "RPBE": -4.95}], "agreement": {"margin": 0.02, "all methods": {"on_each_member's_sign": {"agree": 18, "disagree": 0}, "on_each_pair's_order": {"agree": 119, "disagree": 3, "too_close_to_tell": 31}}, "r²SCAN+rVV10 against PBEsol": {"on_each_member's_sign": {"agree": 18, "disagree": 0}, "on_each_pair's_order": {"agree": 125, "disagree": 2, "too_close_to_tell": 26}, "mean_difference": 0.843, "mean_absolute_difference_as_percent_of_the_mean_size": 14.0, "mean_absolute_difference_in_changes_between_members_as_percent_of_their_mean_size": 15.4}, "RPBE against PBEsol": {"on_each_member's_sign": {"agree": 18, "disagree": 0}, "on_each_pair's_order": {"agree": 131, "disagree": 0, "too_close_to_tell": 22}, "mean_difference": 1.53, "mean_absolute_difference_as_percent_of_the_mean_size": 25.4, "mean_absolute_difference_in_changes_between_members_as_percent_of_their_mean_size": 14.3}}}]}